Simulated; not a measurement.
{"formula": "Zn3O(SO4)2", "space_group": "P2_1/m", "property": "Seebeck coefficient against doping and temperature", "of": {"carriers": "electrons"}, "method": {"name": "Boltzmann equation at a constant relaxation time, on r²SCAN's bands with spin–orbit coupling", "program": "The DFT code and BoltzTraP2 26.3.1", "known_error": "In our only tests with gaps over 1 eV in r²SCAN, on three oxides and TiCoSb, whose gaps reach 2.2 eV, it fell short of all 14 measured coefficients, typically by a third."}, "notes": ["BoltzTraP2 interpolated the bands from 142 k-points that symmetry leaves distinct, and misses further points near the edges by about 1 meV.", "Each mass is that of one parabolic band with as many electrons and the same conductivity or Seebeck coefficient.", "The values without an axis are for grains of all orientations side by side. In so low a symmetry the axes are the conductivity's principal ones, which are found anew at each doping and temperature.", "While one sign of carrier conducts, the coefficient depends on how the relaxation time changes with energy, and not on its length. The second set of values has scattering in proportion to the density of states, which in doped crystals missed measurements by more, nearly always falling short, and sometimes had the wrong sign.", "The highest power factor is sought among the dopings of 10¹⁷ to 10²¹ per cm³ that give the coefficient the carriers' own sign, and leave the Fermi level within 0.5 eV of the gap.", "Doping only moves the Fermi level in the static crystal's bands, which is crude at 10²¹ per cm³. Phonon drag and polarons are left out, and whether the crystal can be so doped or so heated isn't calculated.", "The remaining notes are on the crystal's structure and ground state.", "The gap in r²SCAN is typically 20 to 30% too narrow, by our tests."], "caution": "Some of these results are doubtful; see the notes after them.", "values": {"net_doping_per_cm3": [1e+18, 1e+19, 1e+20, 1e+21], "seebeck_coefficient_microvolt_per_K": {"300 K": [-393, -203, -63, null], "600 K": [-483, -288, -116, null], "900 K": [-536, -340, -157, null]}, "seebeck_coefficient_with_scattering_by_density_of_states_microvolt_per_K": {"300 K": [-344, -161, -40, null], "600 K": [-434, -241, -81, null], "900 K": [-486, -291, -115, null]}, "seebeck_coefficient_by_axis_microvolt_per_K": {"best conducting": {"300 K": [-393, -203, -64, null], "600 K": [-484, -288, -117, null], "900 K": [-537, -341, -158, null]}, "second": {"300 K": [-393, -203, -63, null], "600 K": [-483, -287, -116, null], "900 K": [-536, -339, -156, null]}, "third": {"300 K": [-393, -203, -63, null], "600 K": [-483, -288, -116, null], "900 K": [-536, -340, -157, null]}}, "conductivity_over_relaxation_time_1e18_per_ohm_m_s": {"300 K": [0.061, 0.6, 5.8, null], "600 K": [0.059, 0.59, 5.7, null], "900 K": [0.058, 0.57, 5.6, null]}, "conductivity_over_relaxation_time_by_axis_1e18_per_ohm_m_s": {"best conducting": {"300 K": [0.066, 0.65, 6.3, null], "600 K": [0.064, 0.64, 6.2, null], "900 K": [0.063, 0.62, 6.1, null]}, "second": {"300 K": [0.059, 0.59, 5.6, null], "600 K": [0.058, 0.57, 5.5, null], "900 K": [0.056, 0.56, 5.4, null]}, "third": {"300 K": [0.057, 0.57, 5.4, null], "600 K": [0.056, 0.55, 5.4, null], "900 K": [0.054, 0.54, 5.2, null]}}, "fermi_level_above_the_conduction_band_bottom_eV": {"300 K": [-0.05, 0.02, 0.16, null], "600 K": [-0.16, -0.03, 0.15, null], "900 K": [-0.29, -0.1, 0.13, null]}, "conductivity_mass_in_electron_masses": {"300 K": [0.46, 0.47, 0.49, null], "600 K": [0.48, 0.48, 0.49, null], "900 K": [0.49, 0.49, 0.51, null]}, "seebeck_mass_in_electron_masses": {"300 K": [0.46, 0.46, 0.47, null], "600 K": [0.46, 0.46, 0.47, null], "900 K": [0.47, 0.47, 0.47, null]}, "highest_power_factor_over_relaxation_time_1e10_W_per_m_K2_s": {"300 K": 2.8, "600 K": 7.8, "900 K": 14}, "doping_at_that_power_factor_per_cm3": {"300 K": 3e+19, "600 K": 8e+19, "900 K": 1e+20}, "seebeck_coefficient_at_that_power_factor_microvolt_per_K": {"300 K": -129, "600 K": -131, "900 K": -134}, "gap_of_these_bands_eV": 4.17}, "structure": {"cell": {"a": 7.397, "b": 6.651, "c": 7.934, "beta": 117.83}, "sites": [["Zn", "2a", 0, 0, 0], ["Zn", "2e", 0.1662, 0.25, 0.7778], ["Zn", "2e", 0.3743, 0.25, 0.2572], ["S", "2e", 0.5556, 0.25, 0.7143], ["S", "2e", 0.8489, 0.25, 0.3], ["O", "2e", 0.1301, 0.25, 0.008], ["O", "2e", 0.3983, 0.25, 0.5135], ["O", "2e", 0.4529, 0.25, 0.8351], ["O", "2e", 0.6333, 0.25, 0.2556], ["O", "2e", 0.9775, 0.25, 0.506], ["O", "4f", 0.1085, 0.5698, 0.7869], ["O", "4f", 0.3108, 0.5703, 0.2422]], "relaxed_in": "r²SCAN", "starting_structure": "a measured one from the Crystallography Open Database"}, "ground_state": {"method": "r²SCAN", "program": "dft", "energy_above_hull_meV_per_atom": 6, "magnetic_order": "none"}, "notes_on_the_results": {"notes": ["The bands have a gap of 4.17 eV, against a gap of 4.17 eV without spin–orbit coupling.", "Within 0.3 eV of their bottom, the conduction bands have minima at Γ (one valley).", "A null Seebeck coefficient at one doping is where the Fermi level would lie over 0.5 eV beyond the gap, which wasn't calculated."]}, "run_times": {"this_property": ["r²SCAN+SOC single point with band energies, 3 runs (28 atoms, 36 k-points): from 34 s (bands at 40 k-points) to 70 s (bands at 81 k-points) on 16 vCPUs (AMD EPYC), summing to 2.4 min.", "BoltzTraP2, band interpolation and Boltzmann transport (28 atoms, 13 bands, 142 irreducible k-points): 5 s on 4 vCPUs (AMD EPYC).", "BoltzTraP2, band interpolation and search for valleys (28 atoms, 13 bands, 142 irreducible k-points): 3 s on 4 vCPUs (AMD EPYC).", "Together these used 38 vCPU-minutes."]}}